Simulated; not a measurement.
{"series": "Capture at the (+3/+2) level of interstitial Ga, in several hosts", "what_changes": "the host", "about": "These values are gathered from the members' own records, and the series may have further members that aren't given here. A pair of members is compared in the methods that have both. The methods disagree on it if two put it in opposite orders, each by more than any stated margin, and it's otherwise too close to tell if one is within that margin. Signs are counted likewise. A percentage is null where the mean size is within the margin. Agreement between methods doesn't show that they're right.", "quantities": [{"quantity": "the level above the valence band, in eV", "methods_and_checks": ["DFT, in supercells of 120 to 224 sites, with the screened hybrid HSE06, r²SCAN with 1/ε∞ of exact exchange (DD-r²SCAN), the middle-range hybrid HISS and plain r²SCAN. Each has its own band edges and its own curves, along the line between the two charges' minima. A small v is a vacancy. HSE06's levels passed their lab check, missing 55 measured ones, mostly in Si, Ge and GaN, by 0.13 eV on average (10% of the gap), while HISS's and r²SCAN's failed it. HSE06's differences within a host missed by 0.14 eV, nearly their own mean size, its only three in oxides were about 0.4 eV too shallow, and no gate oxide or silicon nitride was checked."], "members": [{"member": "Ga_i in zinc-blende GaP", "note": "It's outside the gap in r²SCAN.", "HSE06": 0.27, "DD-r²SCAN": 0.27, "HISS": 0.46, "r²SCAN": -0.03}, {"member": "Ga_i in crystalline InGaZnO₄, with Ga and Zn ordered in rows", "note": "+2 is never the stable charge. Its own record has further notes. The search for starts, in HSE06 or r²SCAN, met a state well under its own lowest Ga_i(+3), at this charge or another, in which the host had rearranged further or another defect had formed. That state wasn't taken as a start.", "HSE06": 2.61, "DD-r²SCAN": 3.23, "HISS": 3.35, "r²SCAN": 1.57}, {"member": "Ga_i in wurtzite GaN", "HSE06": 1.99, "DD-r²SCAN": 2.15, "HISS": 2.36, "r²SCAN": 1.35}, {"member": "Ga_i in β-Ga₂O₃", "note": "+2 is never the stable charge."}]}, {"quantity": "the mean of the two charges' relaxation energies, in eV"}, {"quantity": "the classical barrier to capturing an electron, in eV, where the level is in the gap and the curves give one under 2.5", "methods_and_checks": ["DFT, in supercells of 120 to 224 sites, with the screened hybrid HSE06, r²SCAN with 1/ε∞ of exact exchange (DD-r²SCAN), the middle-range hybrid HISS and plain r²SCAN. Each has its own band edges and its own curves, along the line between the two charges' minima. A small v is a vacancy. These missed their lab check: half of 16 in HSE06 were 0.12 to 2.3 eV where the measured activation energy is under 0.09, so a high one doesn't show that the real capture is slow."], "members": [{"member": "Ga_i in zinc-blende GaP", "note": "HSE06's is over 2.5."}, {"member": "Ga_i in crystalline InGaZnO₄, with Ga and Zn ordered in rows", "note": "+2 is never the stable charge. Its own record has further notes. HSE06's, DD-r²SCAN's, HISS's and r²SCAN's rest on an extended curve."}, {"member": "Ga_i in wurtzite GaN", "note": "HSE06's, DD-r²SCAN's, HISS's and r²SCAN's rest on an extended curve.", "HSE06": 0.05, "r²SCAN": 0.03}, {"member": "Ga_i in β-Ga₂O₃", "note": "+2 is never the stable charge. HSE06's, DD-r²SCAN's, HISS's and r²SCAN's rest on an extended curve."}]}, {"quantity": "the classical barrier to capturing a hole, in eV, where the level is in the gap and the curves give one under 2.5", "methods_and_checks": ["DFT, in supercells of 120 to 224 sites, with the screened hybrid HSE06, r²SCAN with 1/ε∞ of exact exchange (DD-r²SCAN), the middle-range hybrid HISS and plain r²SCAN. Each has its own band edges and its own curves, along the line between the two charges' minima. A small v is a vacancy. These missed their lab check: half of 16 in HSE06 were 0.12 to 2.3 eV where the measured activation energy is under 0.09, so a high one doesn't show that the real capture is slow."], "members": [{"member": "Ga_i in zinc-blende GaP", "HSE06": 0.03, "DD-r²SCAN": 0.03}, {"member": "Ga_i in crystalline InGaZnO₄, with Ga and Zn ordered in rows", "note": "+2 is never the stable charge. Its own record has further notes."}, {"member": "Ga_i in wurtzite GaN"}, {"member": "Ga_i in β-Ga₂O₃", "note": "+2 is never the stable charge."}]}]}